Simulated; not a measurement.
{"formula": "Ti5CrRh4", "space_group": "P4/mmm", "property": "electric field gradients and quadrupole couplings", "method": {"name": "r²SCAN", "program": "dft", "known_error": "In our tests on 74 crystals, none a known magnet or with a U, 83 quadrupole couplings lay typically 10% from the measured ones, but small ones can be far off, and in four salts with nearly degenerate d orbitals Fe's Mössbauer splittings were mostly 1.6 to 3 times too large."}, "notes": ["The gradients are for atoms at rest. Vzz is the tensor's principal value of largest size. A coupling is the size of eQVzz/h, for the isotope's tabulated quadrupole moment Q (Stone, IAEA, INDC(NDS)-0833, 2021). A site's number counts its element's sites in the structure's order.", "The gradients are those of the magnetic state, whose order, uneven filling of the orbitals or slight distortion can give a site a gradient or an asymmetry that the structure's symmetry forbids. Where it makes a site's atoms differ, the largest is given. An NQR line leaves out the hyperfine field of that order, which would split it.", "The remaining notes are on the crystal's structure and ground state.", "r²SCAN puts the magnetic metals Cr, Fe and Co too low in energy beside many of their compounds, so one that has been made can seem unstable, most of all where that element is among its competing phases.", "r²SCAN can give a metal moments that are too large, or that the real one lacks, and can choose the wrong order."], "caution": "Some of these results are doubtful; see the notes after them.", "structure": {"cell": {"a": 3.094, "c": 15.201}, "sites": [["Ti", "1a", 0, 0, 0], ["Ti", "2g", 0, 0, 0.201], ["Ti", "2g", 0, 0, 0.4053], ["Cr", "1d", 0.5, 0.5, 0.5], ["Rh", "2h", 0.5, 0.5, 0.1004], ["Rh", "2h", 0.5, 0.5, 0.2979]], "relaxed_in": "r²SCAN", "starting_structure": "a calculated one from the Alexandria database"}, "values": {"sites": {"Ti1": {"Vzz_1e21_V_per_m2": 0.7, "asymmetry": 0.0, "Vzz_axis": "along c", "isotope": "49Ti", "quadrupole_coupling_size_MHz": 4.16, "highest_NQR_line_MHz": 0.891}, "Ti2": {"Vzz_1e21_V_per_m2": 0.68, "asymmetry": 0.0, "Vzz_axis": "along c", "isotope": "49Ti", "quadrupole_coupling_size_MHz": 4.09, "highest_NQR_line_MHz": 0.876}, "Ti3": {"Vzz_1e21_V_per_m2": -0.29, "asymmetry": 0.0, "Vzz_axis": "along c (towards a neighbouring Ti)", "isotope": "49Ti", "quadrupole_coupling_size_MHz": 1.71, "highest_NQR_line_MHz": 0.366}, "Cr": {"Vzz_1e21_V_per_m2": 3.88, "asymmetry": 0.0, "isotope": "53Cr", "quadrupole_coupling_size_MHz": 14.1, "highest_NQR_line_MHz": 7.04}, "Rh1": {"Vzz_1e21_V_per_m2": -1.7, "asymmetry": 0.0}, "Rh2": {"Vzz_1e21_V_per_m2": -3.96, "asymmetry": 0.0}}}, "ground_state": {"method": "r²SCAN", "program": "dft", "energy_above_hull_meV_per_atom": 35, "magnetic_order": "antiferromagnetic", "kind_of_order_is_decided_in_this_method": false}, "notes_on_the_results": {"notes": ["At Ti3, a coarser mesh of k-points changes the gradient by 12%.", "At Cr, Rh1 and Rh2, a coarser mesh of k-points may change the gradient by up to a quarter, or by 0.04 × 10²¹ V/m² where it is small.", "The remaining notes are on the crystal's structure and ground state.", "The magnetic order is undecided, since the lowest states are too close to rank with confidence."]}, "run_times": {"this_property": ["r²SCAN single point with electric field gradients, 2 runs (20 atoms, spin-polarised): 86 s (324 k-points) and 2.7 min (900 k-points) on 16 vCPUs (AMD EPYC)."]}}